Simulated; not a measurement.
{"formula": "Sc4Ir3Al", "space_group": "P4/mmm", "property": "electric field gradients and quadrupole couplings", "method": {"name": "r²SCAN", "program": "our DFT code", "known_error": "In our tests on 74 crystals, none a known magnet or with a U, 83 quadrupole couplings lay typically 10% from the measured ones, but small ones can be far off, and in four salts with nearly degenerate d orbitals Fe's Mössbauer splittings were mostly 1.6 to 3 times too large."}, "notes": ["The gradients are for atoms at rest. Vzz is the tensor's principal value of largest size. A coupling is the size of eQVzz/h, for the isotope's tabulated quadrupole moment Q (Stone, IAEA, INDC(NDS)-0833, 2021). A site's number counts its element's sites in the structure's order. The gradients are calculated with harder PAW data than usual, which can change the gradients at elements other than Ir by about a tenth.", "Spin–orbit coupling is left out, which can move the gradients at and beside Ir. In our tests it moved some heavy elements' by next to nothing, and Bi's in Bi₂Se₃ by over half."], "caution": "Some of these results are doubtful; see the notes after them.", "values": {"sites": {"Sc": {"Vzz_1e21_V_per_m2": 1.42, "asymmetry": 0.99, "isotope": "45Sc", "quadrupole_coupling_size_MHz": 7.56, "highest_NQR_line_MHz": 1.45}, "Al": {"Vzz_1e21_V_per_m2": 0.03}}}, "structure": {"cell": {"a": 4.605, "c": 6.457}, "sites": [["Sc", "4i", 0, 0.5, 0.2435], ["Ir", "1a", 0, 0, 0], ["Ir", "1b", 0, 0, 0.5], ["Ir", "1c", 0.5, 0.5, 0], ["Al", "1d", 0.5, 0.5, 0.5]], "relaxed_in": "r²SCAN", "starting_structure": "a calculated one from the Alexandria database"}, "ground_state": {"method": "r²SCAN", "program": "our DFT code", "energy_above_hull_meV_per_atom": 60, "magnetic_order": "ferromagnetic", "kind_of_order_is_decided_in_this_method": false}, "notes_on_the_results": {"notes": ["The run for the nuclei lost most of the crystal's weak moments, so its values aren't those of the magnetic state.", "At Ir1, a coarser mesh of k-points changes the gradient by 12%.", "By Löwdin's projections, Ir1's d orbitals hold 8.12 electrons, and dxy + dx²−y² − (dxz + dyz)/2 − dz² is +0.01, with z along the axis of Vzz; Ir2's d orbitals hold 8.04 electrons, and dxy + dx²−y² − (dxz + dyz)/2 − dz² is +0.03, with z along the axis of Vzz; Ir3's d orbitals hold 8.06 electrons, and dxy + dx²−y² − (dxz + dyz)/2 − dz² is +0.04, with z along the axis of Vzz. These counts move charge from anions to cations, so they compare only between sites with like neighbours, and to about 0.03 electron. A positive imbalance makes Vzz more positive, but uneven p orbitals, which aren't counted, often outweigh it.", "The gradient at Ir1, Ir2 and Ir3 is less sure than the known error says. In our repeats of gradients over 0.3 × 10²¹ V/m² that passed our other checks, our DFT code's and VASP's sizes differed by over a quarter at 17 of 48 sites of Ni and 12 of 44 of Ir, against 4% of all others.", "At Sc and Al, a coarser mesh of k-points may change the gradient by up to a quarter, or by 0.04 × 10²¹ V/m² where it is small.", "At Al the asymmetry comes out as 0.00, and 27Al's coupling and highest NQR line as 0.099 and 0.03 MHz. Only Vzz is given as a value, and it shows only that the gradient is near zero, since in a metal so small a one may be mostly the k-mesh's noise.", "Where the asymmetry is near 1, Vzz's sign and axis say little.", "The remaining notes are on the crystal's structure and ground state.", "The magnetic order is undecided, since the lowest states are too close to rank with confidence. DFT often gives a metal weak moments that the real one lacks, so this one's may not be real."]}, "run_times": {"this_property": ["Our DFT code, r²SCAN single point with electric field gradients, 2 runs (8 atoms, spin-polarised, 800 eV cutoff): 2.8 min (1,372 k-points) and 5.2 min (2,916 k-points) on 16 vCPUs (Intel Xeon).", "Our DFT code, r²SCAN single point (8 atoms, 640 k-points, spin-polarised): 52 s on 4 vCPUs (AMD EPYC).", "Together these used 2.2 vCPU-hours."]}}